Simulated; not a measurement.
{"series": "Ions by the loss of OtBu from Sb(OtBu)X2, in the gas", "what_changes": "the ligand X", "about": "These values are gathered from the members' own records, and the series may have further members that aren't given here. A pair of members is compared in the methods that have both. The methods disagree on it if two put it in opposite orders, each by more than any stated margin, and it's otherwise too close to tell if one is within that margin. Signs are counted likewise. A percentage is null where the mean size is within the margin. Agreement between methods doesn't show that they're right.", "quantities": [{"quantity": "the threshold at 0 K of dissociative attachment, with the electron on what is lost, in eV", "methods_and_checks": ["A threshold is the least energy that an electron has to bring for the parts at rest, with no barrier or resonance calculated, and a negative one means that the step gives out energy. Single points in PySCF, in a triple-zeta basis with diffuse functions (quadruple zeta for CCSD(T)), on ωB97X-D3(BJ) structures, with a shared spin–orbit shift and, unless the value is vertical, zero-point energy. A member may never have been made. Each ion has the lowest form that any start reached. Other isomers weren't searched for, and may lie lower. Thresholds of attachment aren't checked against measurements."], "members": [{"member": "e⁻ + SbH2(OtBu) → SbH2 + OtBu⁻ (X = H)", "ωB97M-V": 0.92, "PBE0-D3(BJ)": 0.92, "r²SCAN-D4": 0.81, "B2GP-PLYP-D3(BJ)": 0.96, "CCSD(T)": 0.93}, {"member": "e⁻ + SbCl2(OtBu) → SbCl2 + OtBu⁻ (X = Cl)", "ωB97M-V": 1.32, "PBE0-D3(BJ)": 1.31, "r²SCAN-D4": 1.24, "B2GP-PLYP-D3(BJ)": 1.39, "CCSD(T)": 1.37}], "agreement": {"margin": 0.05, "all methods": {"on_each_member's_sign": {"agree": 2, "disagree": 0}, "on_each_pair's_order": {"agree": 1, "disagree": 0}}, "PBE0-D3(BJ) against ωB97M-V": {"on_each_member's_sign": {"agree": 2, "disagree": 0}, "on_each_pair's_order": {"agree": 1, "disagree": 0}, "mean_difference": -0.005, "mean_absolute_difference_as_percent_of_the_mean_size": 0.4, "mean_absolute_difference_in_changes_between_members_as_percent_of_their_mean_size": 2.5}, "r²SCAN-D4 against ωB97M-V": {"on_each_member's_sign": {"agree": 2, "disagree": 0}, "on_each_pair's_order": {"agree": 1, "disagree": 0}, "mean_difference": -0.095, "mean_absolute_difference_as_percent_of_the_mean_size": 8.5, "mean_absolute_difference_in_changes_between_members_as_percent_of_their_mean_size": 7.5}, "B2GP-PLYP-D3(BJ) against ωB97M-V": {"on_each_member's_sign": {"agree": 2, "disagree": 0}, "on_each_pair's_order": {"agree": 1, "disagree": 0}, "mean_difference": 0.055, "mean_absolute_difference_as_percent_of_the_mean_size": 4.9, "mean_absolute_difference_in_changes_between_members_as_percent_of_their_mean_size": 7.5}, "CCSD(T) against ωB97M-V": {"on_each_member's_sign": {"agree": 2, "disagree": 0}, "on_each_pair's_order": {"agree": 1, "disagree": 0}, "mean_difference": 0.03, "mean_absolute_difference_as_percent_of_the_mean_size": 2.7, "mean_absolute_difference_in_changes_between_members_as_percent_of_their_mean_size": 10.0}}}, {"quantity": "the threshold at 0 K of dissociative ionisation, in eV", "methods_and_checks": ["A threshold is the least energy that an electron has to bring for the parts at rest, with no barrier or resonance calculated, and a negative one means that the step gives out energy. Single points in PySCF, in a triple-zeta basis with diffuse functions (quadruple zeta for CCSD(T)), on ωB97X-D3(BJ) structures, with a shared spin–orbit shift and, unless the value is vertical, zero-point energy. A member may never have been made. Each ion has the lowest form that any start reached. Other isomers weren't searched for, and may lie lower. The check that follows covers only the members that are marked as within it. On 16 measured thresholds of dissociative ionisation (of halomethanes, three hydrides and three carbonyls), ωB97M-V is off by a mean of 0.25 eV (2.1%), which passes the limit of 3% that was set beforehand, as do its trends."], "members": [{"member": "e⁻ + SbH2(OtBu) → SbH2⁺ + OtBu + 2 e⁻ (X = H)", "ωB97M-V": 11.33, "PBE0-D3(BJ)": 11.32, "r²SCAN-D4": 11.4, "B2GP-PLYP-D3(BJ)": 11.4, "CCSD(T)": 11.42}, {"member": "e⁻ + SbCl2(OtBu) → SbCl2⁺ + OtBu + 2 e⁻ (X = Cl)", "ωB97M-V": 11.42, "PBE0-D3(BJ)": 11.3, "r²SCAN-D4": 11.28, "B2GP-PLYP-D3(BJ)": 11.49, "CCSD(T)": 11.54}], "agreement": {"margin": 0.05, "all methods": {"on_each_member's_sign": {"agree": 2, "disagree": 0}, "on_each_pair's_order": {"agree": 0, "disagree": 1}}, "PBE0-D3(BJ) against ωB97M-V": {"on_each_member's_sign": {"agree": 2, "disagree": 0}, "on_each_pair's_order": {"agree": 0, "disagree": 0, "too_close_to_tell": 1}, "mean_difference": -0.065, "mean_absolute_difference_as_percent_of_the_mean_size": 0.6, "mean_absolute_difference_in_changes_between_members_as_percent_of_their_mean_size": 122.2}, "r²SCAN-D4 against ωB97M-V": {"on_each_member's_sign": {"agree": 2, "disagree": 0}, "on_each_pair's_order": {"agree": 0, "disagree": 1}, "mean_difference": -0.035, "mean_absolute_difference_as_percent_of_the_mean_size": 0.9, "mean_absolute_difference_in_changes_between_members_as_percent_of_their_mean_size": 233.3}, "B2GP-PLYP-D3(BJ) against ωB97M-V": {"on_each_member's_sign": {"agree": 2, "disagree": 0}, "on_each_pair's_order": {"agree": 1, "disagree": 0}, "mean_difference": 0.07, "mean_absolute_difference_as_percent_of_the_mean_size": 0.6, "mean_absolute_difference_in_changes_between_members_as_percent_of_their_mean_size": 0.0}, "CCSD(T) against ωB97M-V": {"on_each_member's_sign": {"agree": 2, "disagree": 0}, "on_each_pair's_order": {"agree": 1, "disagree": 0}, "mean_difference": 0.105, "mean_absolute_difference_as_percent_of_the_mean_size": 0.9, "mean_absolute_difference_in_changes_between_members_as_percent_of_their_mean_size": 33.3}}}, {"quantity": "the threshold at 0 K of dissociative attachment, with the electron on what remains, in eV", "methods_and_checks": ["A threshold is the least energy that an electron has to bring for the parts at rest, with no barrier or resonance calculated, and a negative one means that the step gives out energy. Single points in PySCF, in a triple-zeta basis with diffuse functions (quadruple zeta for CCSD(T)), on ωB97X-D3(BJ) structures, with a shared spin–orbit shift and, unless the value is vertical, zero-point energy. A member may never have been made. Each ion has the lowest form that any start reached. Other isomers weren't searched for, and may lie lower. Thresholds of attachment aren't checked against measurements."], "members": [{"member": "e⁻ + SbH2(OtBu) → SbH2⁻ + OtBu (X = H)", "ωB97M-V": 1.38, "PBE0-D3(BJ)": 1.29, "r²SCAN-D4": 1.25, "B2GP-PLYP-D3(BJ)": 1.55, "CCSD(T)": 1.49}, {"member": "e⁻ + SbCl2(OtBu) → SbCl2⁻ + OtBu (X = Cl)", "note": "The methods disagree on the spin of SbCl2⁻: the triplet is lower in PBE0-D3(BJ) and r²SCAN-D4, by up to 0.10 eV. The relaxed SbCl2⁻ is taken as the singlet in every method.", "ωB97M-V": 1.21, "PBE0-D3(BJ)": 1.18, "r²SCAN-D4": 1.21, "B2GP-PLYP-D3(BJ)": 1.39, "CCSD(T)": 1.37}], "agreement": {"margin": 0.05, "all methods": {"on_each_member's_sign": {"agree": 2, "disagree": 0}, "on_each_pair's_order": {"agree": 0, "disagree": 0, "too_close_to_tell": 1}}, "PBE0-D3(BJ) against ωB97M-V": {"on_each_member's_sign": {"agree": 2, "disagree": 0}, "on_each_pair's_order": {"agree": 1, "disagree": 0}, "mean_difference": -0.06, "mean_absolute_difference_as_percent_of_the_mean_size": 4.6, "mean_absolute_difference_in_changes_between_members_as_percent_of_their_mean_size": 35.3}, "r²SCAN-D4 against ωB97M-V": {"on_each_member's_sign": {"agree": 2, "disagree": 0}, "on_each_pair's_order": {"agree": 0, "disagree": 0, "too_close_to_tell": 1}, "mean_difference": -0.065, "mean_absolute_difference_as_percent_of_the_mean_size": 5.0, "mean_absolute_difference_in_changes_between_members_as_percent_of_their_mean_size": 76.5}, "B2GP-PLYP-D3(BJ) against ωB97M-V": {"on_each_member's_sign": {"agree": 2, "disagree": 0}, "on_each_pair's_order": {"agree": 1, "disagree": 0}, "mean_difference": 0.175, "mean_absolute_difference_as_percent_of_the_mean_size": 13.5, "mean_absolute_difference_in_changes_between_members_as_percent_of_their_mean_size": 5.9}, "CCSD(T) against ωB97M-V": {"on_each_member's_sign": {"agree": 2, "disagree": 0}, "on_each_pair's_order": {"agree": 1, "disagree": 0}, "mean_difference": 0.135, "mean_absolute_difference_as_percent_of_the_mean_size": 10.4, "mean_absolute_difference_in_changes_between_members_as_percent_of_their_mean_size": 29.4}}}]}